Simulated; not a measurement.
{"formula": "CaCr2(PO4)2", "space_group": "P-1", "property": "orbital make-up of the electronic states", "method": {"name": "r²SCAN+U (U = 1 eV on Cr), with Löwdin's projections of the states", "program": "our DFT code", "known_error": "In our tests on eleven compounds of Cr to Ni, VASP's U, which acts on other orbitals than our DFT code's, gave the d states 1 to 9 points more of the valence edge, in one made the lowest empty state another band's, and moved the d states' centre up by up to 0.4 eV and the anion's p down by up to 0.6 in the five where those were compared, while another choice of orbitals often changes a share by 10 to 60% of itself."}, "notes": ["Our DFT code projects the states on free atoms' orbitals, made orthogonal by Löwdin's method, and our own script averages over energy, so counts and shares are approximate.", "A shell's centre is the mean energy of the middle 80% of its filled states, over all its element's atoms, and its marks are the means around their 10% and 90% points. Its count includes its share of the bonds, so a formally empty shell has one too.", "What a shell has below the lowest energy that is counted, as in the 2s bands of N, O and F, is left out, so its count can be short.", "Energies are from the valence-band top, and states are counted down to −12 eV. A shell may have gaps between its marks, so its centre is a mean and needn't be a level. Weight in a distant band can pull a mark far out, and the centre too.", "The U lowers the filled states of the shell that it acts on and raises the empty ones, so these figures depend on its size.", "The shares of the highest filled and the lowest empty state are means over any states that are degenerate with them. Those within 0.3 eV can differ, since a flatter band nearby can outweigh that state.", "The rest of the states lies in shells that aren't named, such as most elements' outer s, or in no orbital, as between the atoms. Most metals' empty p shells aren't projected on, so their neighbours' counts and shares take in part of that weight.", "The empty d shell of Ca is projected on for the shares, and not for the counts.", "The d shell of Ca is wide enough to take in part of the neighbours' states, so its weight in the filled states can be too high.", "The remaining notes are on the crystal's structure and ground state.", "In our tests on oxides, the gap in r²SCAN with a U missed measured ones by 0.5 eV on average, and was about as often too wide as too narrow.", "r²SCAN+U can choose the wrong magnetic order, or give one to a crystal that really has none.", "With a U, an order of the d orbitals can distort a crystal far more than it really does."], "caution": "The crystal's structure or ground state is in some doubt; see the notes after the results.", "structure": {"cell": {"a": 5, "b": 9.129, "c": 14.685, "alpha": 90.59, "beta": 97.26, "gamma": 105.33}, "sites": [["Ca", "2i", 0.1692, 0.3379, 0.1369], ["Ca", "2i", 0.277, 0.8296, 0.6355], ["Cr", "1a", 0, 0, 0], ["Cr", "1g", 0, 0.5, 0.5], ["Cr", "2i", 0.3904, 0.2316, 0.5354], ["Cr", "2i", 0.3942, 0.7388, 0.0394], ["Cr", "2i", 0.4268, 0.7438, 0.2441], ["P", "2i", 0.1287, 0.9224, 0.3925], ["P", "2i", 0.2054, 0.4381, 0.8904], ["P", "2i", 0.3985, 0.4372, 0.3657], ["P", "2i", 0.4262, 0.9302, 0.8682], ["O", "2i", 0.0227, 0.5591, 0.1876], ["O", "2i", 0.0939, 0.3372, 0.9678], ["O", "2i", 0.1021, 0.3948, 0.3941], ["O", "2i", 0.1661, 0.8145, 0.4698], ["O", "2i", 0.187, 0.0814, 0.6238], ["O", "2i", 0.2388, 0.8819, 0.3062], ["O", "2i", 0.24, 0.8385, 0.7875], ["O", "2i", 0.2623, 0.8915, 0.9535], ["O", "2i", 0.2896, 0.0899, 0.4217], ["O", "2i", 0.2899, 0.1061, 0.1065], ["O", "2i", 0.3418, 0.6042, 0.9269], ["O", "2i", 0.4052, 0.6057, 0.552], ["O", "2i", 0.4141, 0.3475, 0.2811], ["O", "2i", 0.4539, 0.3845, 0.8584], ["O", "2i", 0.4824, 0.1031, 0.8564], ["O", "2i", 0.497, 0.6116, 0.3563]], "relaxed_in": "r²SCAN+U (U = 1 eV on Cr)", "starting_structure": "a calculated one from the Materials Project"}, "values": {"filled_shells": {"Cr 3d": {"electrons_per_atom": 4.4, "centre_eV": -1.9, "lower_mark_eV": -6.1, "upper_mark_eV": -0.4}, "P 3p": {"electrons_per_atom": 1.0, "centre_eV": -7.59, "lower_mark_eV": -8.7, "upper_mark_eV": -5.0}, "O 2p": {"electrons_per_atom": 5.1, "centre_eV": -5.41, "lower_mark_eV": -8.7, "upper_mark_eV": -3.1}}, "shares_within_0.3_eV_of_the_valence_band_top_percent": {"Cr 3d": 76, "O 2p": 16, "P 3p": 1, "the rest": 7}, "shares_within_0.3_eV_of_the_conduction_band_bottom_percent": {"Cr 3d": 77, "O 2p": 11, "P 3p": 2, "the rest": 10}, "shares_of_the_highest_filled_state_percent": {"Cr 3d": 75, "O 2p": 18, "the rest": 6}, "shares_of_the_lowest_empty_state_percent": {"Cr 3d": 76, "O 2p": 10, "P 3p": 2, "the rest": 12}}, "ground_state": {"method": "r²SCAN+U", "program": "our DFT code", "energy_above_hull_meV_per_atom": 41, "magnetic_order": "antiferromagnetic"}, "notes_on_the_results": {"notes": ["The remaining notes are on the crystal's structure and ground state.", "The crystal's relaxation began in space group C2/c with 52 atoms in the primitive cell, and didn't keep that symmetry.", "The electrons with a U may settle in several states, and this is the lowest that a search found in this cell."]}, "run_times": {"this_property": ["Our DFT code, r²SCAN+U single point with density of states, 2 runs (104 atoms, 3×3×3 k-mesh, 168-point k-mesh for the density of states, spin-polarised): 35 to 42 min each on 16 vCPUs.", "Of these, the runs added for the analysis of the shells (methods run: r²SCAN+U) used 11 vCPU-hours.", "Of these, the runs added for the analysis of the band edges (methods run: r²SCAN+U) used 9.4 vCPU-hours.", "A calculation may also rest on runs that weren't added for it."]}}